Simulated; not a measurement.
{"formula": "AgHfO(PO4)", "space_group": "C2/c", "property": "Bader charges", "method": {"name": "r²SCAN, with Bader's analysis of the density", "program": "our DFT code", "known_error": "In our tests on over 100 crystals, our DFT code's and VASP's mean charges of an element differed by 0.01 e in the median, and by about 0.3 e at most, in perchlorates, where our DFT code's match a calculation with all the electrons."}, "notes": ["Sites are numbered by element in the order of the structure's list, and are given only where an element's atoms differ by 0.05 e or more.", "A Bader charge is not an oxidation state: in a salt it's usually smaller, and in an alloy it also counts how the atoms share the space.", "Our own script averages the atoms' charges, and gives any maximum of the density on a bond between two like atoms of a non-metal or metalloid to those atoms.", "The values leave out spin–orbit coupling.", "The remaining notes are on the crystal's structure and ground state.", "r²SCAN puts Cu's and Ag's filled d levels too high, so such a compound's gap is typically 0.8 to 1.5 eV too narrow, and can close."], "values": {"mean_charges_e": {"Ag": 0.71, "Hf": 2.8, "P": 3.89, "O": -1.48}, "charges_of_unlike_sites_e": {"O1": -1.29, "O2": -1.53, "O3": -1.52}, "mean_basin_volumes_Å3": {"Ag": 19.7, "Hf": 10.0, "P": 2.8, "O": 14.5}}, "structure": {"cell": {"a": 7.111, "b": 8.708, "c": 7.606, "beta": 117.04}, "sites": [["Ag", "4e", 0, 0.3264, 0.25], ["Hf", "4a", 0, 0, 0], ["P", "4e", 0, 0.6758, 0.25], ["O", "4e", 0, 0.0743, 0.25], ["O", "8f", 0.0737, 0.2227, 0.6275], ["O", "8f", 0.1805, 0.431, 0.887]], "relaxed_in": "r²SCAN", "starting_structure": "a calculated one from the Alexandria database"}, "ground_state": {"method": "r²SCAN", "program": "our DFT code", "energy_above_hull_meV_per_atom": 41, "magnetic_order": "none"}, "run_times": {"this_property": ["Our DFT code, r²SCAN single point with Bader charges (16 atoms, 175 k-points): 13 s on 16 vCPUs (AMD EPYC)."]}}